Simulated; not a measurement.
{"formula": "Ba2Rh2Ga", "space_group": "R-3m", "property": "magnetic moments under pressure", "method": {"name": "r²SCAN+rVV10, from cells of slightly less and more volume with the shape and atoms relaxed, at 0 K", "program": "dft", "known_error": "In our tests of r²SCAN on three strongly magnetic metals, the net moment's fall with pressure was within 12% of the measured one in two of them, but three times too small in YFe₂, and in 29 crystals whose d ln m/d ln V was 1 or more, another meta-GGA found no magnetic order in half, and typically differed by a factor of two in the rest."}, "notes": ["Its molecules, chains or layers are only weakly bound to one another, so the modulus, and any slope per GPa, is rough."], "caution": "Some of these results are doubtful; see the notes after them.", "structure": {"cell": {"a": 4.359, "c": 28.316}, "sites": [["Ba", "6c", 0, 0, 0.4223], ["Rh", "6c", 0, 0, 0.3143], ["Ga", "3a", 0, 0, 0]], "relaxed_in": "r²SCAN+rVV10", "starting_structure": "a calculated one from the Alexandria database"}, "values": {"log_moment_slope_with_log_volume": -0.81, "hydrostatic_bulk_modulus_GPa": 18.8}, "ground_state": {"method": "r²SCAN+rVV10", "program": "dft", "energy_above_hull_meV_per_atom": 16, "magnetic_order": "ferromagnetic", "kind_of_order_is_decided_in_this_method": false}, "notes_on_the_results": {"notes": ["With 2% less and more volume (steps of 0.02 in ln V), and the shape and atoms relaxed, in the same magnetic order, the pressure changes by +0.40 and −0.35 GPa, which is a bulk modulus of 18.8 GPa. Each 1% of volume changes a by 0.18% and c by 0.64%.", "The integral of the spin density's size, which is 0.15 μB per atom, changes by +1.41% when squeezed and by −1.83% when stretched, so d ln m/d ln V is −0.81. The net moment changes by +0.006 and −0.010 μB per formula unit.", "In this method a strain lowers the structure's energy, so it is mechanically unstable, and these results are for it with its symmetry kept.", "The remaining notes are on the crystal's structure and ground state.", "The magnetic order is undecided, since a rougher run with opposed spins, which are slight within the atomic spheres, ended near or below parallel spins and wasn't followed up. DFT often gives a metal weak moments that the real one lacks, so this one's may not be real."]}, "run_times": {"this_property": ["r²SCAN+rVV10 relaxation in a fixed cell, 5 runs (5 atoms, 722 k-points, spin-polarised): from 12 s (2 steps) to 28 s (4 steps) on 16 vCPUs (AMD EPYC), summing to 95 s."]}}